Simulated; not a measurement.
{"formula": "Ca4PrO(BO3)3", "space_group": "Cm", "property": "relaxed structure and ground state", "method": {"name": "r²SCAN+D3", "program": "our DFT code", "in_general": "The crystal is relaxed with density functional theory in our DFT code, a plane-wave PAW code, using r²SCAN+D3, with spin. That is r²SCAN, a meta-GGA functional, with the D3(BJ) correction for dispersion forces. DFT starts from a learned potential's guess (PET-MAD or PET-OMat) where that lies near the starting structure, and from the starting structure too where the guess goes far. A few collinear magnetic orders are tried wherever a moment survives, and the relaxation keeps the starting symmetry unless such an order lowers it. All this is at 0 K, for perfectly ordered crystals, without zero-point energy, spin–orbit coupling or a Hubbard U. D3 adds an attraction between pairs of atoms, whose strength goes by their elements and their numbers of neighbours. It is used with Becke–Johnson damping and without its three-body term. D4 has one, but its pair terms differ too, since they depend on charges and have other fitted numbers. In the binding between layers, chains or molecules, that difference outweighed the triples in about half of 38 crystals that we compared. For some elements the pairs' strength can change abruptly with the number of neighbours, which put steps of up to 75 meV per atom in the energies of their measured crystals as we scaled the cells. Such steps turned up with Cr, Mn, Fe, Co, Ni, Ge, Mo, Tc, Ru, Pd, In, Sn, W, Re, Tl and Pb, though seldom with some of them.", "caveats": ["Holding 4f in the core leaves false steps in formation energy. Beyond La's own error against measurement, our sesquioxides in plain r²SCAN are bound too weakly by 0.4 eV for each Pr, 0.25 for Nd and 0.1 for Sm, and too strongly by up to 0.1 for Tb to Er and 0.2 for Tm.", "The steps are smaller in alloys. The energy above competing phases mostly cancels these steps. A frozen 4f shell overstates the lanthanides' contraction. In our r²SCAN tests against measured cells, insulators' volumes were typically 2% too large with Pr or Nd and 1 to 2% too small with Dy to Tm, against 0.5% too large with Y, La or Lu.", "Pr's filled 4f level can really lie above the anions' bands, and narrow the gap greatly. Pr₂O₃'s measured optical gap is 3.9 eV (quoted by Boust et al., arXiv:2110.00400), while in our test HSE06 gave 5.3 with that shell frozen.", "Our PAW files hold the 4f electrons of Pr in the core, as those of a trivalent ion, so its 4f moments and levels are left out unless a method treats that shell by name."]}, "notes": ["Pr is calculated as trivalent, with its 4f electrons held in the core, so their moment and levels are left out. Its PAW file is pslibrary's, regenerated by Quantum ESPRESSO 7.5's atomic code with an added f projector that was set by agreement with VASP."], "values": {"volume_Å3_per_atom": 12.69, "density_g_per_cm3": 3.59, "formation_energy_eV_per_atom": -3.235, "band_gap_eV": 5.04, "least_direct_gap_eV": 5.05, "magnetic_order_without_4f_moments": "none"}, "structure": {"cell": {"a": 8.113, "b": 15.943, "c": 3.603, "beta": 101.37}, "sites": [["Ca", "4b", 0, 0.1138, 0], ["Ca", "4b", 0.1278, 0.3181, 0.3355], ["Pr", "2a", 0.3547, 0, 0.6652], ["B", "2a", 0.74, 0, 0.3752], ["B", "4b", 0.313, 0.1951, 0.7581], ["O", "2a", 0.1737, 0, 0.0832], ["O", "2a", 0.567, 0, 0.2751], ["O", "4b", 0.1591, 0.8309, 0.5586], ["O", "4b", 0.3253, 0.4249, 0.4249], ["O", "4b", 0.3248, 0.2697, 0.9509], ["O", "4b", 0.4548, 0.1465, 0.7598]], "relaxed_in": "r²SCAN+D3", "starting_structure": "a measured one from the Crystallography Open Database", "before_relaxation": {"space_group": "Cm", "cell": {"a": 8.177, "b": 16.157, "c": 3.629, "beta": 101.4}, "sites": [["Ca", "4b", 0, 0.1137, 0], ["Ca", "4b", 0.1243, 0.3187, 0.3302], ["Pr", "2a", 0.3552, 0, 0.6677], ["B", "2a", 0.7386, 0, 0.3763], ["B", "4b", 0.3105, 0.1943, 0.755], ["O", "2a", 0.1802, 0, 0.0821], ["O", "2a", 0.5646, 0, 0.2779], ["O", "4b", 0.1572, 0.8301, 0.5591], ["O", "4b", 0.3236, 0.4261, 0.4243], ["O", "4b", 0.3249, 0.2696, 0.948], ["O", "4b", 0.4513, 0.1459, 0.7547]]}}, "measured": ["Measured at an unlisted temperature: a = 8.177 Å, b = 16.157 Å, c = 3.629 Å and β = 101.40° (Yu et al., CrystEngComm, 2013; COD 7209847). The relaxed volume is 2.8% smaller. In the measured cell, the relaxed fractional coordinates put every atom within 0.07 Å of its measured place."], "notes_on_the_results": {"notes": ["Relaxed Ca₄PrO(BO₃)₃: space group Cm, 18 atoms in the primitive cell, 12.69 Å³ per atom, 3.59 g/cm³", "Neighbours: Ca1 has 6 O at 2.28 to 2.40 Å [CaO₆ octahedron, angles 80 to 100°]. Ca2 has 8 O (6 at 2.32 to 2.58 and 2 at 2.93 to 2.94 Å). Pr has 6 O at 2.30 to 2.51 Å [PrO₆ octahedron, angles 74 to 105°; 2 more O at 3.11 Å]. B1 and B2 have 3 O at 1.37 to 1.39 Å. O1 has 2 Ca at 2.28 Å and 2 Pr at 2.30 and 2.31 Å. O2 has 1 B at 1.38 Å and 2 Pr at 2.43 and 2.51 Å. O3 and O4 have 1 B at 1.38 Å and 3 Ca at 2.32 to 2.51 Å. O5 has 1 B at 1.37 Å and 4 Ca (3 at 2.32 to 2.58 and 1 at 2.93 Å). O6 has 1 B at 1.39 Å, 2 Ca at 2.33 and 2.34 Å and 1 Pr at 2.47 Å. The shortest Ca–B distance is 2.74 Å, Ca–Ca 3.56 Å, Pr–Pr 3.60 Å and Ca–Pr 3.79 Å.", "Formation energy: −3.235 eV per atom, from fcc Ca (space group Fm-3m), double hcp Pr (space group P6_3/mmc), α-rhombohedral B (space group R-3m) and O₂ molecules.", "Holding 4f in the core leaves false steps in formation energy. Beyond La's own error against measurement, our sesquioxides in plain r²SCAN are bound too weakly by 0.4 eV for each Pr, 0.25 for Nd and 0.1 for Sm, and too strongly by up to 0.1 for Tb to Er and 0.2 for Tm. Gd's and Lu's, with 4f in the valence, are 0.15 and 0.2 too weak on that scale. The steps are smaller in alloys. The energy above competing phases mostly cancels these steps. A frozen 4f shell overstates the lanthanides' contraction. In our r²SCAN tests against measured cells, insulators' volumes were typically 2% too large with Pr or Nd and 1 to 2% too small with Dy to Tm, against 0.5% too large with Y, La or Lu. Pr's filled 4f level can really lie above the anions' bands, and narrow the gap greatly. Pr₂O₃'s measured optical gap is 3.9 eV (quoted by Boust et al., arXiv:2110.00400), while in our test HSE06 gave 5.3 with that shell frozen.", "Magnetism: no moments survive from a start with parallel spins. Pr's 4f moment is left out, since its 4f electrons are held in the core.", "Band gap (r²SCAN+D3): 5.04 eV, indirect, from Γ to a point near k = (0.43, 0.08, 0). The least direct gap is 5.05 eV, at Γ. Here k is in the reciprocal axes of the conventional cell."]}, "run_times": {"this_calculation": ["The learned potential PET-OMat, first guess at the structure, which DFT may not use (18 atoms): 13 s on 4 vCPUs (AMD EPYC).", "Our DFT code, r²SCAN+D3 single point (18 atoms, 48 k-points, spin-polarised): 45 s on 4 vCPUs (Intel Xeon).", "Our DFT code, r²SCAN+D3 single point (18 atoms, 192 k-points): 13 s on 16 vCPUs (AMD EPYC).", "Our DFT code, r²SCAN+D3 relaxation (18 atoms, 48 k-points, 6 steps): 8 s on 16 vCPUs (AMD EPYC).", "Our DFT code, r²SCAN+D3 single point with band energies (18 atoms, 48 k-points, bands at 94 k-points): 12 s on 16 vCPUs (AMD EPYC).", "Our DFT code, r²SCAN+D3 single point with band energies, 2 runs (18 atoms, 48 k-points): 13 s (bands at 15 k-points) and 14 s (bands at 21 k-points) on 4 vCPUs (AMD EPYC).", "s-dftd3, D3 dispersion energies at several volumes (18 atoms): 2 s on 4 vCPUs (AMD EPYC).", "Together these used 15 vCPU-minutes."]}}